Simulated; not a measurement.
{"formula": "AgMnAsS3", "space_group": "P4_322", "property": "band gap and magnetic moments under pressure", "method": {"name": "r²SCAN, from cells of slightly less and more volume with the shape and atoms relaxed, at 0 K", "program": "dft", "known_error": "In our tests of r²SCAN on nine mostly stiff crystals without moments, the gap's dE/d ln V was on average 1.0 eV from the measured one and its dE/dP 7 meV per GPa, though a soft crystal's error per GPa can be many times that, and those tests say nothing of a magnet's slopes."}, "notes": ["The remaining notes are on the crystal's structure and ground state.", "r²SCAN can choose the wrong magnetic order, or give one to a crystal that really has none."], "caution": "The crystal's structure or ground state is in some doubt; see the notes after the results.", "structure": {"cell": {"a": 5.38, "c": 32.871}, "sites": [["Ag", "8d", 0.2272, 0.2574, 0.4678], ["Mn", "4c", 0.2904, 0.2904, 0.625], ["Mn", "4c", 0.7922, 0.7922, 0.625], ["As", "8d", 0.2376, 0.2574, 0.3], ["S", "8d", 0.1607, 0.2085, 0.0497], ["S", "8d", 0.1947, 0.3068, 0.3698], ["S", "8d", 0.2926, 0.3426, 0.5491]], "relaxed_in": "r²SCAN", "starting_structure": "a calculated one from the Materials Cloud three-dimensional crystals database, as copied in the data set Massive Atomic Diversity"}, "values": {"gap_slope_with_pressure_meV_per_GPa": -61.5, "gap_slope_with_log_volume_eV": 2.99, "least_direct_gap_slope_with_log_volume_eV": 2.99, "log_moment_slope_with_log_volume": 0.12, "hydrostatic_bulk_modulus_GPa": 48.6}, "ground_state": {"method": "r²SCAN", "program": "dft", "energy_above_hull_meV_per_atom": 21, "band_gap_eV": 1.39, "magnetic_order": "antiferromagnetic"}, "notes_on_the_results": {"notes": ["With 2% less and more volume (steps of 0.02 in ln V), and the shape and atoms relaxed, in the same magnetic order, the pressure changes by +1.02 and −0.92 GPa, which is a bulk modulus of 48.6 GPa. Each 1% of volume changes a by 0.31% and c by 0.37%.", "The r²SCAN gap changes by −60 meV when squeezed and by +60 meV when stretched, so dE/d ln V is 2.99 eV and dE/dP is −61.5 meV per GPa.", "The gap stays direct, so the least direct gap has nearly the same slope.", "The integral of the spin density's size, which is 0.79 μB per atom, changes by −0.25% when squeezed and by +0.24% when stretched, so d ln m/d ln V is 0.12.", "The remaining notes are on the crystal's structure and ground state.", "Without a U, the gap in r²SCAN of a compound with moments on an open d shell can be several times too narrow."]}, "run_times": {"this_property": ["r²SCAN relaxation in a fixed cell, 7 runs (96 atoms, 32 k-points, spin-polarised): from 4.1 min (3 steps) to 7.1 min (6 steps) on 16 vCPUs (AMD EPYC), summing to 36 min.", "r²SCAN single point with band energies, 3 runs (96 atoms, 32 k-points, bands at 12 k-points, spin-polarised): 3.2 to 3.6 min each on 16 vCPUs (AMD EPYC), summing to 10 min.", "Together these used 12 vCPU-hours."]}}